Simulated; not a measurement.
{"formula": "Ac2HgOsO8", "space_group": "C2/m", "property": "Bader charges", "method": {"name": "r²SCAN, with Bader's analysis of the density", "program": "our DFT code", "known_error": "In our tests on over 100 crystals, our DFT code's and VASP's mean charges of an element differed by 0.01 e in the median, and by about 0.3 e at most, in perchlorates, where our DFT code's match a calculation with all the electrons."}, "notes": ["Sites are numbered by element in the order of the structure's list, and are given only where an element's atoms differ by 0.05 e or more.", "A Bader charge is not an oxidation state: in a salt it's usually smaller, and in an alloy it also counts how the atoms share the space.", "Our own script averages the atoms' charges, and gives any maximum of the density on a bond between two like atoms of a non-metal or metalloid to those atoms.", "The values leave out spin–orbit coupling.", "The remaining notes are on the crystal's structure and ground state.", "The gap in r²SCAN is typically 20 to 30% too narrow, by our tests."], "values": {"mean_charges_e": {"Hg": 0.94, "Ac": 2.37, "Os": 2.96, "O": -1.08}, "charges_of_unlike_sites_e": {"O1": -1.03, "O2": -1.2, "O3": -1.05}, "mean_basin_volumes_Å3": {"Hg": 24.5, "Ac": 21.8, "Os": 8.8, "O": 14.4}}, "structure": {"cell": {"a": 6.649, "b": 7.22, "c": 8.046, "beta": 95.13}, "sites": [["Hg", "2a", 0, 0, 0], ["Ac", "4i", 0.4452, 0, 0.7474], ["Os", "2c", 0, 0, 0.5], ["O", "4i", 0.2644, 0, 0.4513], ["O", "4i", 0.297, 0, 0.0192], ["O", "8j", 0.0656, 0.1769, 0.6635]], "relaxed_in": "r²SCAN", "starting_structure": "a calculated one from the Alexandria database"}, "ground_state": {"method": "r²SCAN", "program": "our DFT code", "energy_above_hull_meV_per_atom": 0, "magnetic_order": "none"}, "run_times": {"this_property": ["Our DFT code, r²SCAN single point with Bader charges (12 atoms, 216 k-points): 65 s on 4 vCPUs (Intel Xeon)."]}}